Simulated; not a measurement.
{"material": "amorphous Ga₀.₈Hf₀.₂O₁.₆ on GaN", "family": "amorphous insulators on GaN and silicon carbide", "design": {"channel": "GaN", "host": "Ga", "guest": "Hf", "share": 0.2, "nitrogen": 0}, "what": "one periodic stack of amorphous Ga₀.₈Hf₀.₂O₁.₆ and GaN(0001), with two interfaces", "formula": "Ga156Hf9H18N120O81", "method": "Quenched from the melt with the learned potential PET-MAD, and partly relaxed in r²SCAN with the channel's inner planes held. The barriers use this stack's line-up, HSE06 edges for the channel, and dielectric-dependent PBE0 edges for the vibrating glass. The channel is two mirrored halves, whose backs are capped with hydrogen and face each other across a gap.", "check_against_measurements": {"summary": "Barriers for holes were compared with 18 photoemission values from three groups, mostly of simple oxides on GaN. A change of insulator within one group's values was 0.63 eV off, against 1.03 eV for predicting no change, but among the metal oxides alone it was hardly better than predicting no change. Barriers for electrons failed the same check (1.6 eV off, no better than no change), and oxynitrides, the interface's own dipole and the other properties are unchecked.", "properties": {"barrier for holes": {"bar": "missed, with an error in a change of 0.63 eV, where 0.5 was allowed and predicting no change gives 1.03", "least_change_taken_as_resolved": "0.65 eV"}}, "failed": {"barrier for electrons": "an error in a change of 1.63 eV, against a bar of 0.50 and 1.60 for predicting no change"}}, "known_limit": "Against 12 measured cases on GaN and SiC, ten of this method's conduction edges were within about 0.8 eV, as often high as low. MgO's was about 3 eV too low, and that of an oxide of Al and Ti 1.5 eV too high. So a change in the barrier for electrons between insulators was no better than predicting none.", "caveats": ["By our own rule, a cell is partly crystallised if its cations' strongest Bragg peak is over half a perfect crystal's. Glassy ones have 0.15 to 0.4 of it, and some lie between.", "The hybrid's gaps of these glasses can miss those of real films by about 2 eV either way. Silica's is 9.9 eV against a measured 8.9 (Afanas'ev and Stesmans, 2000), and MgO's barriers on GaN are 2.3 eV for holes and 0.1 for electrons, against a measured 1.2 and 2.8 (Supardan and colleagues, 2019)."], "against_photoemission": "This very pair wasn't compared. In the check's Ga₂O₃ on GaN, the insulator's conduction edge over the channel's valence edge is 0.38 eV below one group's measured value, and the barrier for holes is within 0.1 eV of one group's measured value. This design may miss by another amount.", "quench_ps": 13.8, "partly_crystallised": false, "strongest_bragg_peak_of_the_cations": 0.178, "barriers_ev": {"electrons": 0.885, "holes": 1.035}, "r2scan_gap_at_one_k_point_ev": 2.346, "largest_force_left_ev_angstrom": 0.078, "structure_from_learned_potential": {"lattice_angstrom": [[9.567, 5.524, 0.0], [-9.567, 5.524, 0.0], [0.0, 0.0, 46.447]], "sites_fractional": [["Ga", 0.9894, 0.4936, 0.6044], ["Ga", 0.1631, 0.8303, 0.6036], ["Ga", 0.997, 0.0001, 0.6049], ["Ga", 0.1655, 0.3324, 0.601], ["Ga", 0.328, 0.6652, 0.6028], ["Ga", 0.3309, 0.1605, 0.6047], ["Ga", 0.4963, 0.499, 0.6032], ["Ga", 0.6633, 0.8339, 0.6069], ["Ga", 0.496, 0.9928, 0.6032], ["Ga", 0.6623, 0.3266, 0.6047], ["Ga", 0.8215, 0.6581, 0.6045], ["Ga", 0.83, 0.1638, 0.601], ["N", 0.1586, 0.6619, 0.5905], ["N", 0.3292, 0.9949, 0.5894], ["N", 0.1653, 0.163, 0.5903], ["N", 0.3305, 0.4998, 0.5893], ["N", 0.4976, 0.8275, 0.5901], ["N", 0.4958, 0.3303, 0.5914], ["N", 0.6617, 0.6678, 0.5905], ["N", 0.8309, 0.9953, 0.5905], ["N", 0.662, 0.1608, 0.5891], ["N", 0.8245, 0.495, 0.5896], ["N", 0.9932, 0.8299, 0.5922], ["N", 0.9984, 0.3329, 0.5892], ["Ga", 0.1653, 0.6659, 0.5483], ["Ga", 0.3331, 0.9995, 0.548], ["Ga", 0.1668, 0.1655, 0.5481], ["Ga", 0.3336, 0.5005, 0.5476], ["Ga", 0.5007, 0.8328, 0.5483], ["Ga", 0.4998, 0.3328, 0.5488], ["Ga", 0.6664, 0.6676, 0.5486], ["Ga", 0.8327, 0.9984, 0.5483], ["Ga", 0.6657, 0.1661, 0.5477], ["Ga", 0.8319, 0.4993, 0.5482], ["Ga", 0.9988, 0.8328, 0.5489], ["Ga", 0.9998, 0.334, 0.5476], ["N", 0.0, 0.5, 0.5344], ["N", 0.1667, 0.8333, 0.5344], ["N", 0.0, 0.0, 0.5344], ["N", 0.1667, 0.3333, 0.5344], ["N", 0.3333, 0.6667, 0.5344], ["N", 0.3333, 0.1667, 0.5344], ["N", 0.5, 0.5, 0.5344], ["N", 0.6667, 0.8333, 0.5344], ["N", 0.5, 0.0, 0.5344], ["N", 0.6667, 0.3333, 0.5344], ["N", 0.8333, 0.6667, 0.5344], ["N", 0.8333, 0.1667, 0.5344], ["Ga", 0.0, 0.5, 0.4922], ["Ga", 0.1667, 0.8333, 0.4922], ["Ga", 0.0, 0.0, 0.4922], ["Ga", 0.1667, 0.3333, 0.4922], ["Ga", 0.3333, 0.6667, 0.4922], ["Ga", 0.3333, 0.1667, 0.4922], ["Ga", 0.5, 0.5, 0.4922], ["Ga", 0.6667, 0.8333, 0.4922], ["Ga", 0.5, 0.0, 0.4922], ["Ga", 0.6667, 0.3333, 0.4922], ["Ga", 0.8333, 0.6667, 0.4922], ["Ga", 0.8333, 0.1667, 0.4922], ["N", 0.1667, 0.6667, 0.4785], ["N", 0.3333, 1.0, 0.4785], ["N", 0.1667, 0.1667, 0.4785], ["N", 0.3333, 0.5, 0.4785], ["N", 0.5, 0.8333, 0.4785], ["N", 0.5, 0.3333, 0.4785], ["N", 0.6667, 0.6667, 0.4785], ["N", 0.8333, 1.0, 0.4785], ["N", 0.6667, 0.1667, 0.4785], ["N", 0.8333, 0.5, 0.4785], ["N", 0.0, 0.8333, 0.4785], ["N", 1.0, 0.3333, 0.4785], ["Ga", 0.1667, 0.6667, 0.4363], ["Ga", 0.3333, 1.0, 0.4363], ["Ga", 0.1667, 0.1667, 0.4363], ["Ga", 0.3333, 0.5, 0.4363], ["Ga", 0.5, 0.8333, 0.4363], ["Ga", 0.5, 0.3333, 0.4363], ["Ga", 0.6667, 0.6667, 0.4363], ["Ga", 0.8333, 1.0, 0.4363], ["Ga", 0.6667, 0.1667, 0.4363], ["Ga", 0.8333, 0.5, 0.4363], ["Ga", 0.0, 0.8333, 0.4363], ["Ga", 1.0, 0.3333, 0.4363], ["N", 0.0, 0.5, 0.4225], ["N", 0.1667, 0.8333, 0.4225], ["N", 0.0, 0.0, 0.4225], ["N", 0.1667, 0.3333, 0.4225], ["N", 0.3333, 0.6667, 0.4225], ["N", 0.3333, 0.1667, 0.4225], ["N", 0.5, 0.5, 0.4225], ["N", 0.6667, 0.8333, 0.4225], ["N", 0.5, 0.0, 0.4225], ["N", 0.6667, 0.3333, 0.4225], ["N", 0.8333, 0.6667, 0.4225], ["N", 0.8333, 0.1667, 0.4225], ["Ga", 0.0, 0.5, 0.3804], ["Ga", 0.1667, 0.8333, 0.3804], ["Ga", 0.0, 0.0, 0.3804], ["Ga", 0.1667, 0.3333, 0.3804], ["Ga", 0.3333, 0.6667, 0.3804], ["Ga", 0.3333, 0.1667, 0.3804], ["Ga", 0.5, 0.5, 0.3804], ["Ga", 0.6667, 0.8333, 0.3804], ["Ga", 0.5, 0.0, 0.3804], ["Ga", 0.6667, 0.3333, 0.3804], ["Ga", 0.8333, 0.6667, 0.3804], ["Ga", 0.8333, 0.1667, 0.3804], ["N", 0.1667, 0.6667, 0.3666], ["N", 0.3333, 1.0, 0.3666], ["N", 0.1667, 0.1667, 0.3666], ["N", 0.3333, 0.5, 0.3666], ["N", 0.5, 0.8333, 0.3666], ["N", 0.5, 0.3333, 0.3666], ["N", 0.6667, 0.6667, 0.3666], ["N", 0.8333, 1.0, 0.3666], ["N", 0.6667, 0.1667, 0.3666], ["N", 0.8333, 0.5, 0.3666], ["N", 0.0, 0.8333, 0.3666], ["N", 1.0, 0.3333, 0.3666], ["H", 0.3333, 1.0, 0.3447], ["H", 0.1667, 0.1667, 0.3447], ["H", 0.3333, 0.5, 0.3447], ["H", 0.5, 0.8333, 0.3447], ["H", 0.6667, 0.6667, 0.3447], ["H", 0.6667, 0.1667, 0.3447], ["H", 0.8333, 0.5, 0.3447], ["H", 0.0, 0.8333, 0.3447], ["H", 1.0, 0.3333, 0.3447], ["Ga", 0.0025, 0.4992, 0.0003], ["Ga", 0.1675, 0.8383, 0.0025], ["Ga", 0.006, 0.0048, 0.0009], ["Ga", 0.1693, 0.3375, 0.0018], ["Ga", 0.3387, 0.6724, 0.0004], ["Ga", 0.3389, 0.1733, 0.0018], ["Ga", 0.5026, 0.5077, 0.999], ["Ga", 0.6689, 0.8357, 0.0017], ["Ga", 0.5033, 0.0071, 0.9988], ["Ga", 0.6685, 0.338, 0.9999], ["Ga", 0.8389, 0.6732, 0.9994], ["Ga", 0.8331, 0.1675, 0.9978], ["N", 0.1693, 0.6682, 0.0137], ["N", 0.3356, 0.0042, 0.0142], ["N", 0.1708, 0.1713, 0.0148], ["N", 0.3367, 0.5054, 0.0137], ["N", 0.502, 0.8395, 0.0139], ["N", 0.5043, 0.3423, 0.0142], ["N", 0.6711, 0.6697, 0.0141], ["N", 0.8374, 0.0046, 0.013], ["N", 0.6721, 0.1731, 0.0135], ["N", 0.8377, 0.5046, 0.0127], ["N", 1.0, 0.8365, 0.0149], ["N", 0.9984, 0.3317, 0.0137], ["Ga", 0.1671, 0.6664, 0.056], ["Ga", 0.3344, 0.0007, 0.0561], ["Ga", 0.1672, 0.1669, 0.0564], ["Ga", 0.3345, 0.5009, 0.0559], ["Ga", 0.5, 0.8345, 0.0559], ["Ga", 0.501, 0.3351, 0.056], ["Ga", 0.6673, 0.6666, 0.0558], ["Ga", 0.8342, 0.0013, 0.0555], ["Ga", 0.6678, 0.1675, 0.0554], ["Ga", 0.8338, 0.5007, 0.0554], ["Ga", 0.9993, 0.8333, 0.0565], ["Ga", 0.9989, 0.3324, 0.0558], ["N", 0.0, 0.5, 0.0697], ["N", 0.1667, 0.8333, 0.0697], ["N", 0.0, 0.0, 0.0697], ["N", 0.1667, 0.3333, 0.0697], ["N", 0.3333, 0.6667, 0.0697], ["N", 0.3333, 0.1667, 0.0697], ["N", 0.5, 0.5, 0.0697], ["N", 0.6667, 0.8333, 0.0697], ["N", 0.5, 0.0, 0.0697], ["N", 0.6667, 0.3333, 0.0697], ["N", 0.8333, 0.6667, 0.0697], ["N", 0.8333, 0.1667, 0.0697], ["Ga", 0.0, 0.5, 0.1118], ["Ga", 0.1667, 0.8333, 0.1118], ["Ga", 0.0, 0.0, 0.1118], ["Ga", 0.1667, 0.3333, 0.1118], ["Ga", 0.3333, 0.6667, 0.1118], ["Ga", 0.3333, 0.1667, 0.1118], ["Ga", 0.5, 0.5, 0.1118], ["Ga", 0.6667, 0.8333, 0.1118], ["Ga", 0.5, 0.0, 0.1118], ["Ga", 0.6667, 0.3333, 0.1118], ["Ga", 0.8333, 0.6667, 0.1118], ["Ga", 0.8333, 0.1667, 0.1118], ["N", 0.1667, 0.6667, 0.1256], ["N", 0.3333, 1.0, 0.1256], ["N", 0.1667, 0.1667, 0.1256], ["N", 0.3333, 0.5, 0.1256], ["N", 0.5, 0.8333, 0.1256], ["N", 0.5, 0.3333, 0.1256], ["N", 0.6667, 0.6667, 0.1256], ["N", 0.8333, 1.0, 0.1256], ["N", 0.6667, 0.1667, 0.1256], ["N", 0.8333, 0.5, 0.1256], ["N", 0.0, 0.8333, 0.1256], ["N", 1.0, 0.3333, 0.1256], ["Ga", 0.1667, 0.6667, 0.1678], ["Ga", 0.3333, 1.0, 0.1678], ["Ga", 0.1667, 0.1667, 0.1678], ["Ga", 0.3333, 0.5, 0.1678], ["Ga", 0.5, 0.8333, 0.1678], ["Ga", 0.5, 0.3333, 0.1678], ["Ga", 0.6667, 0.6667, 0.1678], ["Ga", 0.8333, 1.0, 0.1678], ["Ga", 0.6667, 0.1667, 0.1678], ["Ga", 0.8333, 0.5, 0.1678], ["Ga", 0.0, 0.8333, 0.1678], ["Ga", 1.0, 0.3333, 0.1678], ["N", 0.0, 0.5, 0.1815], ["N", 0.1667, 0.8333, 0.1815], ["N", 0.0, 0.0, 0.1815], ["N", 0.1667, 0.3333, 0.1815], ["N", 0.3333, 0.6667, 0.1815], ["N", 0.3333, 0.1667, 0.1815], ["N", 0.5, 0.5, 0.1815], ["N", 0.6667, 0.8333, 0.1815], ["N", 0.5, 0.0, 0.1815], ["N", 0.6667, 0.3333, 0.1815], ["N", 0.8333, 0.6667, 0.1815], ["N", 0.8333, 0.1667, 0.1815], ["Ga", 0.0, 0.5, 0.2237], ["Ga", 0.1667, 0.8333, 0.2237], ["Ga", 0.0, 0.0, 0.2237], ["Ga", 0.1667, 0.3333, 0.2237], ["Ga", 0.3333, 0.6667, 0.2237], ["Ga", 0.3333, 0.1667, 0.2237], ["Ga", 0.5, 0.5, 0.2237], ["Ga", 0.6667, 0.8333, 0.2237], ["Ga", 0.5, 0.0, 0.2237], ["Ga", 0.6667, 0.3333, 0.2237], ["Ga", 0.8333, 0.6667, 0.2237], ["Ga", 0.8333, 0.1667, 0.2237], ["N", 0.1667, 0.6667, 0.2375], ["N", 0.3333, 1.0, 0.2375], ["N", 0.1667, 0.1667, 0.2375], ["N", 0.3333, 0.5, 0.2375], ["N", 0.5, 0.8333, 0.2375], ["N", 0.5, 0.3333, 0.2375], ["N", 0.6667, 0.6667, 0.2375], ["N", 0.8333, 1.0, 0.2375], ["N", 0.6667, 0.1667, 0.2375], ["N", 0.8333, 0.5, 0.2375], ["N", 0.0, 0.8333, 0.2375], ["N", 1.0, 0.3333, 0.2375], ["H", 0.3333, 1.0, 0.2594], ["H", 0.1667, 0.1667, 0.2594], ["H", 0.3333, 0.5, 0.2594], ["H", 0.5, 0.8333, 0.2594], ["H", 0.6667, 0.6667, 0.2594], ["H", 0.6667, 0.1667, 0.2594], ["H", 0.8333, 0.5, 0.2594], ["H", 0.0, 0.8333, 0.2594], ["H", 1.0, 0.3333, 0.2594], ["Ga", 0.7451, 0.9865, 0.9365], ["Ga", 0.8474, 0.3441, 0.7539], ["O", 0.6925, 0.2223, 0.8264], ["O", 0.7933, 0.4148, 0.6882], ["O", 0.9539, 0.8029, 0.892], ["O", 0.1768, 0.3376, 0.6414], ["O", 0.5034, 0.5524, 0.7515], ["O", 0.4324, 0.1573, 0.844], ["O", 0.3388, 0.6796, 0.9591], ["O", 0.3691, 0.2974, 0.8065], ["Ga", 0.6378, 0.0996, 0.725], ["Ga", 0.2061, 0.2188, 0.7866], ["O", 0.9141, 0.8375, 0.8416], ["Ga", 0.4915, 0.4727, 0.8919], ["O", 0.1172, 0.7128, 0.9147], ["O", 0.806, 0.0269, 0.8016], ["Ga", 0.5057, 0.1815, 0.9435], ["O", 0.1641, 0.3271, 0.9623], ["O", 0.6429, 0.2717, 0.6428], ["O", 0.0318, 0.4511, 0.7388], ["O", 0.1203, 0.0369, 0.7848], ["Ga", 0.3921, 0.8513, 0.7666], ["O", 0.1779, 0.0184, 0.916], ["O", 0.5594, 0.8557, 0.7772], ["O", 0.4312, 0.6122, 0.8168], ["O", 0.328, 0.1238, 0.6441], ["O", 0.8343, 0.6155, 0.7439], ["Ga", 0.1543, 0.8938, 0.7841], ["O", 0.5708, 0.8886, 0.9161], ["O", 0.6572, 0.8388, 0.9625], ["O", 0.0309, 0.4917, 0.9602], ["Ga", 0.2457, 0.7516, 0.6661], ["O", 0.9386, 0.4685, 0.6423], ["O", 0.6565, 0.1039, 0.6837], ["O", 0.1673, 0.8493, 0.746], ["O", 0.5365, 0.6979, 0.6884], ["O", 0.0806, 0.4341, 0.9018], ["Ga", 0.1728, 0.6731, 0.9484], ["O", 0.772, 0.6142, 0.643], ["O", 0.0043, 0.7389, 0.8014], ["Hf", 0.7624, 0.9623, 0.7598], ["Ga", 0.6724, 0.5238, 0.9447], ["O", 0.3207, 0.9078, 0.7985], ["O", 0.2257, 0.9214, 0.8594], ["O", 0.4599, 0.1625, 0.9062], ["O", 0.8497, 0.1675, 0.6402], ["Ga", 0.3811, 0.4328, 0.829], ["O", 0.6175, 0.3931, 0.7832], ["O", 0.0439, 0.0078, 0.9618], ["Ga", 0.6719, 0.5513, 0.7629], ["O", 0.8879, 0.9047, 0.7415], ["O", 0.9743, 0.2878, 0.6863], ["O", 0.6712, 0.8341, 0.6471], ["Ga", 0.6181, 0.3503, 0.7048], ["O", 0.841, 0.6764, 0.9585], ["O", 0.5137, 0.4379, 0.8533], ["Hf", 0.0115, 0.8422, 0.9333], ["O", 0.5194, 0.0434, 0.9609], ["Ga", 0.0938, 0.4614, 0.7023], ["Ga", 0.4936, 0.1167, 0.6607], ["Ga", 0.0388, 0.7882, 0.859], ["O", 0.7001, 0.8847, 0.8618], ["O", 0.1647, 0.9684, 0.6994], ["Ga", 0.3237, 0.9793, 0.7155], ["O", 0.6518, 0.3542, 0.9601], ["O", 0.4829, 0.6339, 0.901], ["O", 0.9005, 0.1495, 0.8626], ["Ga", 0.905, 0.584, 0.6687], ["Hf", 0.3074, 0.1204, 0.8798], ["O", 0.7991, 0.1549, 0.7502], ["Ga", 0.2781, 0.6073, 0.835], ["Hf", 0.602, 0.34, 0.8232], ["O", 0.109, 0.1035, 0.8673], ["O", 0.0377, 0.1999, 0.9172], ["O", 0.6437, 0.9281, 0.7214], ["O", 0.0276, 0.0373, 0.6464], ["O", 0.4726, 0.9594, 0.6419], ["Ga", 0.3199, 0.5006, 0.6581], ["Ga", 0.8254, 0.7113, 0.8131], ["O", 0.3064, 0.3049, 0.8993], ["Ga", 0.4593, 0.5492, 0.7135], ["Ga", 0.6473, 0.6572, 0.6624], ["Ga", 0.5204, 0.8131, 0.8791], ["O", 0.6964, 0.7008, 0.7878], ["O", 0.854, 0.9255, 0.9179], ["Ga", 0.5061, 0.7074, 0.9389], ["O", 0.5189, 0.939, 0.8478], ["O", 0.4548, 0.0072, 0.7436], ["Ga", 0.9673, 0.5584, 0.8155], ["O", 0.1556, 0.5966, 0.809], ["O", 0.1745, 0.3565, 0.7803], ["Hf", 0.9717, 0.7978, 0.7263], ["O", 0.481, 0.518, 0.6428], ["O", 0.3021, 0.6475, 0.6432], ["O", 0.5247, 0.5497, 0.9593], ["O", 0.3563, 0.1988, 0.9621], ["Ga", 0.3833, 0.9749, 0.8354], ["O", 0.8444, 0.1662, 0.9563], ["O", 0.4605, 0.168, 0.6971], ["O", 0.151, 0.8254, 0.6442], ["Ga", 0.483, 0.664, 0.7789], ["Ga", 0.1588, 0.989, 0.6608], ["Hf", 0.0982, 0.2769, 0.8772], ["Ga", 0.5788, 0.892, 0.682], ["Ga", 0.1338, 0.4951, 0.7738], ["O", 0.3774, 0.8657, 0.6923], ["Ga", 0.0187, 0.3328, 0.9403], ["O", 0.3141, 0.6997, 0.8692], ["O", 0.6772, 0.2855, 0.7359], ["O", 0.0942, 0.6162, 0.6867], ["Hf", 0.1929, 0.1823, 0.9386], ["Hf", 0.7302, 0.0673, 0.8351], ["O", 0.2759, 0.4751, 0.6974], ["Ga", 0.1318, 0.6076, 0.8865], ["O", 0.9316, 0.423, 0.788], ["O", 0.1391, 0.8089, 0.9637], ["O", 0.7879, 0.534, 0.8272], ["O", 0.6449, 0.4875, 0.9077], ["Ga", 0.0121, 0.1957, 0.6577], ["O", 0.5733, 0.4861, 0.6983], ["O", 0.028, 0.616, 0.8559], ["O", 0.9127, 0.7351, 0.6873], ["Ga", 0.8065, 0.2834, 0.6639], ["O", 0.2275, 0.4233, 0.8485], ["O", 0.3152, 0.6568, 0.7621], ["Hf", 0.8941, 0.9474, 0.8754]]}, "structure_after_r2scan": {"lattice_angstrom": [[9.567, 5.524, 0.0], [-9.567, 5.524, 0.0], [0.0, 0.0, 46.447]], "sites_fractional": [["Ga", 0.991, 0.4927, 0.6047], ["Ga", 0.1643, 0.8299, 0.6037], ["Ga", 0.9967, 0.999, 0.6051], ["Ga", 0.1663, 0.332, 0.6013], ["Ga", 0.3302, 0.6653, 0.6029], ["Ga", 0.3307, 0.1603, 0.6046], ["Ga", 0.4984, 0.4986, 0.6034], ["Ga", 0.6671, 0.8318, 0.605], ["Ga", 0.4957, 0.992, 0.604], ["Ga", 0.6644, 0.3255, 0.6054], ["Ga", 0.8235, 0.6563, 0.6044], ["Ga", 0.8307, 0.1627, 0.6015], ["N", 0.1603, 0.6616, 0.5907], ["N", 0.3296, 0.9951, 0.5895], ["N", 0.1655, 0.1626, 0.5903], ["N", 0.3322, 0.4994, 0.5895], ["N", 0.4991, 0.8283, 0.5902], ["N", 0.4975, 0.3294, 0.5917], ["N", 0.6634, 0.6639, 0.5897], ["N", 0.8336, 0.997, 0.5898], ["N", 0.6625, 0.1595, 0.5895], ["N", 0.8261, 0.493, 0.5897], ["N", 0.9943, 0.8295, 0.5922], ["N", 0.9994, 0.3322, 0.5894], ["Ga", 0.1654, 0.6658, 0.5484], ["Ga", 0.3332, 0.9995, 0.5481], ["Ga", 0.1667, 0.1655, 0.5482], ["Ga", 0.3338, 0.5005, 0.5477], ["Ga", 0.5006, 0.8332, 0.5483], ["Ga", 0.5002, 0.3328, 0.5489], ["Ga", 0.6665, 0.6668, 0.5483], ["Ga", 0.8334, 0.9991, 0.5481], ["Ga", 0.6658, 0.1659, 0.5481], ["Ga", 0.832, 0.4989, 0.5483], ["Ga", 0.9988, 0.8329, 0.549], ["Ga", 0.9999, 0.3339, 0.5478], ["N", 0.0, 0.5, 0.5344], ["N", 0.1667, 0.8333, 0.5344], ["N", 0.0, 0.0, 0.5344], ["N", 0.1667, 0.3333, 0.5344], ["N", 0.3333, 0.6667, 0.5344], ["N", 0.3333, 0.1667, 0.5344], ["N", 0.5, 0.5, 0.5344], ["N", 0.6667, 0.8333, 0.5344], ["N", 0.5, 0.0, 0.5344], ["N", 0.6667, 0.3333, 0.5344], ["N", 0.8333, 0.6667, 0.5344], ["N", 0.8333, 0.1667, 0.5344], ["Ga", 0.0, 0.5, 0.4922], ["Ga", 0.1667, 0.8333, 0.4922], ["Ga", 0.0, 0.0, 0.4922], ["Ga", 0.1667, 0.3333, 0.4922], ["Ga", 0.3333, 0.6667, 0.4922], ["Ga", 0.3333, 0.1667, 0.4922], ["Ga", 0.5, 0.5, 0.4922], ["Ga", 0.6667, 0.8333, 0.4922], ["Ga", 0.5, 0.0, 0.4922], ["Ga", 0.6667, 0.3333, 0.4922], ["Ga", 0.8333, 0.6667, 0.4922], ["Ga", 0.8333, 0.1667, 0.4922], ["N", 0.1667, 0.6667, 0.4785], ["N", 0.3333, 1.0, 0.4785], ["N", 0.1667, 0.1667, 0.4785], ["N", 0.3333, 0.5, 0.4785], ["N", 0.5, 0.8333, 0.4785], ["N", 0.5, 0.3333, 0.4785], ["N", 0.6667, 0.6667, 0.4785], ["N", 0.8333, 1.0, 0.4785], ["N", 0.6667, 0.1667, 0.4785], ["N", 0.8333, 0.5, 0.4785], ["N", 0.0, 0.8333, 0.4785], ["N", 1.0, 0.3333, 0.4785], ["Ga", 0.1667, 0.6667, 0.4363], ["Ga", 0.3333, 1.0, 0.4363], ["Ga", 0.1667, 0.1667, 0.4363], ["Ga", 0.3333, 0.5, 0.4363], ["Ga", 0.5, 0.8333, 0.4363], ["Ga", 0.5, 0.3333, 0.4363], ["Ga", 0.6667, 0.6667, 0.4363], ["Ga", 0.8333, 1.0, 0.4363], ["Ga", 0.6667, 0.1667, 0.4363], ["Ga", 0.8333, 0.5, 0.4363], ["Ga", 0.0, 0.8333, 0.4363], ["Ga", 1.0, 0.3333, 0.4363], ["N", 0.0, 0.5, 0.4225], ["N", 0.1667, 0.8333, 0.4225], ["N", 0.0, 0.0, 0.4225], ["N", 0.1667, 0.3333, 0.4225], ["N", 0.3333, 0.6667, 0.4225], ["N", 0.3333, 0.1667, 0.4225], ["N", 0.5, 0.5, 0.4225], ["N", 0.6667, 0.8333, 0.4225], ["N", 0.5, 0.0, 0.4225], ["N", 0.6667, 0.3333, 0.4225], ["N", 0.8333, 0.6667, 0.4225], ["N", 0.8333, 0.1667, 0.4225], ["Ga", 0.0, 0.5, 0.3804], ["Ga", 0.1667, 0.8333, 0.3804], ["Ga", 0.0, 0.0, 0.3804], ["Ga", 0.1667, 0.3333, 0.3804], ["Ga", 0.3333, 0.6667, 0.3804], ["Ga", 0.3333, 0.1667, 0.3804], ["Ga", 0.5, 0.5, 0.3804], ["Ga", 0.6667, 0.8333, 0.3804], ["Ga", 0.5, 0.0, 0.3804], ["Ga", 0.6667, 0.3333, 0.3804], ["Ga", 0.8333, 0.6667, 0.3804], ["Ga", 0.8333, 0.1667, 0.3804], ["N", 0.1667, 0.6667, 0.3666], ["N", 0.3333, 1.0, 0.3666], ["N", 0.1667, 0.1667, 0.3666], ["N", 0.3333, 0.5, 0.3666], ["N", 0.5, 0.8333, 0.3666], ["N", 0.5, 0.3333, 0.3666], ["N", 0.6667, 0.6667, 0.3666], ["N", 0.8333, 1.0, 0.3666], ["N", 0.6667, 0.1667, 0.3666], ["N", 0.8333, 0.5, 0.3666], ["N", 0.0, 0.8333, 0.3666], ["N", 1.0, 0.3333, 0.3666], ["H", 0.3333, 1.0, 0.3447], ["H", 0.1667, 0.1667, 0.3447], ["H", 0.3333, 0.5, 0.3447], ["H", 0.5, 0.8333, 0.3447], ["H", 0.6667, 0.6667, 0.3447], ["H", 0.6667, 0.1667, 0.3447], ["H", 0.8333, 0.5, 0.3447], ["H", 0.0, 0.8333, 0.3447], ["H", 1.0, 0.3333, 0.3447], ["Ga", 0.0028, 0.4991, 0.0001], ["Ga", 0.1677, 0.8379, 0.0024], ["Ga", 0.0065, 0.0049, 0.0009], ["Ga", 0.1697, 0.3378, 0.0016], ["Ga", 0.3393, 0.6725, 0.0002], ["Ga", 0.339, 0.1736, 0.0019], ["Ga", 0.5033, 0.5076, 0.999], ["Ga", 0.6693, 0.8359, 0.0017], ["Ga", 0.5031, 0.0068, 0.9989], ["Ga", 0.6689, 0.338, 1.0], ["Ga", 0.8387, 0.6729, 0.9995], ["Ga", 0.8335, 0.1675, 0.9978], ["N", 0.1698, 0.668, 0.0137], ["N", 0.3355, 0.0043, 0.0143], ["N", 0.1712, 0.1718, 0.0148], ["N", 0.3374, 0.5056, 0.0137], ["N", 0.5023, 0.8395, 0.014], ["N", 0.5049, 0.3423, 0.0143], ["N", 0.6714, 0.6701, 0.0142], ["N", 0.8379, 0.0049, 0.0131], ["N", 0.6724, 0.173, 0.0134], ["N", 0.8384, 0.5047, 0.0128], ["N", 0.0004, 0.8365, 0.0149], ["N", 0.9989, 0.332, 0.0137], ["Ga", 0.1672, 0.6663, 0.0559], ["Ga", 0.3342, 0.0007, 0.0561], ["Ga", 0.1673, 0.1671, 0.0564], ["Ga", 0.3345, 0.501, 0.0558], ["Ga", 0.4999, 0.8345, 0.0558], ["Ga", 0.501, 0.3352, 0.056], ["Ga", 0.6673, 0.6666, 0.0559], ["Ga", 0.8342, 0.0014, 0.0555], ["Ga", 0.6678, 0.1676, 0.0554], ["Ga", 0.8339, 0.5007, 0.0554], ["Ga", 0.9992, 0.8333, 0.0564], ["Ga", 0.9989, 0.3324, 0.0557], ["N", 0.0, 0.5, 0.0697], ["N", 0.1667, 0.8333, 0.0697], ["N", 0.0, 0.0, 0.0697], ["N", 0.1667, 0.3333, 0.0697], ["N", 0.3333, 0.6667, 0.0697], ["N", 0.3333, 0.1667, 0.0697], ["N", 0.5, 0.5, 0.0697], ["N", 0.6667, 0.8333, 0.0697], ["N", 0.5, 0.0, 0.0697], ["N", 0.6667, 0.3333, 0.0697], ["N", 0.8333, 0.6667, 0.0697], ["N", 0.8333, 0.1667, 0.0697], ["Ga", 0.0, 0.5, 0.1118], ["Ga", 0.1667, 0.8333, 0.1118], ["Ga", 0.0, 0.0, 0.1118], ["Ga", 0.1667, 0.3333, 0.1118], ["Ga", 0.3333, 0.6667, 0.1118], ["Ga", 0.3333, 0.1667, 0.1118], ["Ga", 0.5, 0.5, 0.1118], ["Ga", 0.6667, 0.8333, 0.1118], ["Ga", 0.5, 0.0, 0.1118], ["Ga", 0.6667, 0.3333, 0.1118], ["Ga", 0.8333, 0.6667, 0.1118], ["Ga", 0.8333, 0.1667, 0.1118], ["N", 0.1667, 0.6667, 0.1256], ["N", 0.3333, 1.0, 0.1256], ["N", 0.1667, 0.1667, 0.1256], ["N", 0.3333, 0.5, 0.1256], ["N", 0.5, 0.8333, 0.1256], ["N", 0.5, 0.3333, 0.1256], ["N", 0.6667, 0.6667, 0.1256], ["N", 0.8333, 1.0, 0.1256], ["N", 0.6667, 0.1667, 0.1256], ["N", 0.8333, 0.5, 0.1256], ["N", 0.0, 0.8333, 0.1256], ["N", 1.0, 0.3333, 0.1256], ["Ga", 0.1667, 0.6667, 0.1678], ["Ga", 0.3333, 1.0, 0.1678], ["Ga", 0.1667, 0.1667, 0.1678], ["Ga", 0.3333, 0.5, 0.1678], ["Ga", 0.5, 0.8333, 0.1678], ["Ga", 0.5, 0.3333, 0.1678], ["Ga", 0.6667, 0.6667, 0.1678], ["Ga", 0.8333, 1.0, 0.1678], ["Ga", 0.6667, 0.1667, 0.1678], ["Ga", 0.8333, 0.5, 0.1678], ["Ga", 0.0, 0.8333, 0.1678], ["Ga", 1.0, 0.3333, 0.1678], ["N", 0.0, 0.5, 0.1815], ["N", 0.1667, 0.8333, 0.1815], ["N", 0.0, 0.0, 0.1815], ["N", 0.1667, 0.3333, 0.1815], ["N", 0.3333, 0.6667, 0.1815], ["N", 0.3333, 0.1667, 0.1815], ["N", 0.5, 0.5, 0.1815], ["N", 0.6667, 0.8333, 0.1815], ["N", 0.5, 0.0, 0.1815], ["N", 0.6667, 0.3333, 0.1815], ["N", 0.8333, 0.6667, 0.1815], ["N", 0.8333, 0.1667, 0.1815], ["Ga", 0.0, 0.5, 0.2237], ["Ga", 0.1667, 0.8333, 0.2237], ["Ga", 0.0, 0.0, 0.2237], ["Ga", 0.1667, 0.3333, 0.2237], ["Ga", 0.3333, 0.6667, 0.2237], ["Ga", 0.3333, 0.1667, 0.2237], ["Ga", 0.5, 0.5, 0.2237], ["Ga", 0.6667, 0.8333, 0.2237], ["Ga", 0.5, 0.0, 0.2237], ["Ga", 0.6667, 0.3333, 0.2237], ["Ga", 0.8333, 0.6667, 0.2237], ["Ga", 0.8333, 0.1667, 0.2237], ["N", 0.1667, 0.6667, 0.2375], ["N", 0.3333, 1.0, 0.2375], ["N", 0.1667, 0.1667, 0.2375], ["N", 0.3333, 0.5, 0.2375], ["N", 0.5, 0.8333, 0.2375], ["N", 0.5, 0.3333, 0.2375], ["N", 0.6667, 0.6667, 0.2375], ["N", 0.8333, 1.0, 0.2375], ["N", 0.6667, 0.1667, 0.2375], ["N", 0.8333, 0.5, 0.2375], ["N", 0.0, 0.8333, 0.2375], ["N", 1.0, 0.3333, 0.2375], ["H", 0.3333, 1.0, 0.2594], ["H", 0.1667, 0.1667, 0.2594], ["H", 0.3333, 0.5, 0.2594], ["H", 0.5, 0.8333, 0.2594], ["H", 0.6667, 0.6667, 0.2594], ["H", 0.6667, 0.1667, 0.2594], ["H", 0.8333, 0.5, 0.2594], ["H", 0.0, 0.8333, 0.2594], ["H", 1.0, 0.3333, 0.2594], ["Ga", 0.7468, 0.9851, 0.9364], ["Ga", 0.8627, 0.3402, 0.7551], ["O", 0.6885, 0.213, 0.824], ["O", 0.7955, 0.4096, 0.689], ["O", 0.9507, 0.7957, 0.8929], ["O", 0.1797, 0.3373, 0.6416], ["O", 0.5172, 0.569, 0.7517], ["O", 0.4374, 0.1543, 0.8456], ["O", 0.3399, 0.679, 0.959], ["O", 0.3693, 0.2841, 0.8081], ["Ga", 0.6482, 0.0981, 0.7288], ["Ga", 0.2106, 0.2162, 0.787], ["O", 0.9216, 0.834, 0.8421], ["Ga", 0.493, 0.4702, 0.8919], ["O", 0.1214, 0.7119, 0.9143], ["O", 0.8266, 0.0302, 0.8037], ["Ga", 0.5045, 0.1801, 0.944], ["O", 0.1635, 0.326, 0.9622], ["O", 0.6461, 0.2654, 0.6435], ["O", 0.0467, 0.4476, 0.7397], ["O", 0.1234, 0.0352, 0.7832], ["Ga", 0.4054, 0.8585, 0.7696], ["O", 0.1767, 0.0166, 0.9162], ["O", 0.5687, 0.8641, 0.7833], ["O", 0.4382, 0.6082, 0.8178], ["O", 0.3269, 0.1281, 0.6444], ["O", 0.8426, 0.618, 0.7444], ["Ga", 0.158, 0.892, 0.7844], ["O", 0.5735, 0.8871, 0.9161], ["O", 0.6583, 0.8381, 0.9626], ["O", 0.032, 0.4909, 0.9601], ["Ga", 0.2522, 0.7538, 0.666], ["O", 0.9398, 0.4655, 0.6426], ["O", 0.6666, 0.0921, 0.6876], ["O", 0.1729, 0.8491, 0.7462], ["O", 0.5592, 0.707, 0.6889], ["O", 0.0811, 0.4305, 0.9019], ["Ga", 0.1734, 0.6721, 0.9482], ["O", 0.7756, 0.608, 0.6428], ["O", 0.0083, 0.7348, 0.8008], ["Hf", 0.7733, 0.9565, 0.7632], ["Ga", 0.6726, 0.5222, 0.9448], ["O", 0.3245, 0.9114, 0.7998], ["O", 0.2278, 0.9186, 0.8609], ["O", 0.4612, 0.163, 0.9068], ["O", 0.8541, 0.1673, 0.6407], ["Ga", 0.381, 0.4256, 0.8289], ["O", 0.6149, 0.3997, 0.7834], ["O", 0.0442, 0.0077, 0.962], ["Ga", 0.6797, 0.559, 0.7628], ["O", 0.8958, 0.9066, 0.7409], ["O", 0.9825, 0.2906, 0.6868], ["O", 0.6922, 0.8333, 0.6435], ["Ga", 0.6234, 0.344, 0.7073], ["O", 0.8404, 0.6751, 0.9587], ["O", 0.5149, 0.4338, 0.8536], ["Hf", 0.0107, 0.8418, 0.9337], ["O", 0.5151, 0.0396, 0.961], ["Ga", 0.1037, 0.4648, 0.7026], ["Ga", 0.4876, 0.12, 0.6604], ["Ga", 0.0416, 0.7834, 0.8609], ["O", 0.7016, 0.8771, 0.8615], ["O", 0.1725, 0.9649, 0.6993], ["Ga", 0.3285, 0.9744, 0.7172], ["O", 0.6518, 0.353, 0.9603], ["O", 0.4854, 0.6315, 0.9014], ["O", 0.8969, 0.1457, 0.8629], ["Ga", 0.9068, 0.5794, 0.6692], ["Hf", 0.3092, 0.1197, 0.8802], ["O", 0.8128, 0.1509, 0.7522], ["Ga", 0.2853, 0.6048, 0.8357], ["Hf", 0.6016, 0.3358, 0.8227], ["O", 0.1086, 0.1009, 0.8676], ["O", 0.0361, 0.1963, 0.9172], ["O", 0.636, 0.9149, 0.7281], ["O", 0.0304, 0.0366, 0.6467], ["O", 0.4622, 0.9602, 0.6426], ["Ga", 0.324, 0.5, 0.6579], ["Ga", 0.8325, 0.7088, 0.8135], ["O", 0.3071, 0.3029, 0.8995], ["Ga", 0.4716, 0.5534, 0.7136], ["Ga", 0.6613, 0.6693, 0.6602], ["Ga", 0.5238, 0.8097, 0.8793], ["O", 0.7118, 0.714, 0.7876], ["O", 0.8551, 0.9225, 0.9181], ["Ga", 0.5075, 0.7065, 0.939], ["O", 0.5208, 0.9349, 0.8488], ["O", 0.4615, 0.0091, 0.7454], ["Ga", 0.9752, 0.558, 0.8158], ["O", 0.1666, 0.6019, 0.8097], ["O", 0.1984, 0.3677, 0.7824], ["Hf", 0.9782, 0.7982, 0.7262], ["O", 0.4877, 0.5224, 0.6431], ["O", 0.3075, 0.6485, 0.6433], ["O", 0.5254, 0.5484, 0.9594], ["O", 0.3557, 0.1991, 0.9623], ["Ga", 0.3852, 0.9716, 0.8371], ["O", 0.8444, 0.1652, 0.9564], ["O", 0.4672, 0.1619, 0.698], ["O", 0.1547, 0.8259, 0.6444], ["Ga", 0.4923, 0.671, 0.7805], ["Ga", 0.1595, 0.987, 0.6611], ["Hf", 0.0949, 0.272, 0.8769], ["Ga", 0.5733, 0.8874, 0.6899], ["Ga", 0.1487, 0.5004, 0.7748], ["O", 0.3809, 0.8562, 0.6944], ["Ga", 0.0184, 0.331, 0.94], ["O", 0.3178, 0.6956, 0.87], ["O", 0.6907, 0.2849, 0.738], ["O", 0.0999, 0.6167, 0.6868], ["Hf", 0.193, 0.1818, 0.9384], ["Hf", 0.7309, 0.0623, 0.8348], ["O", 0.2887, 0.4849, 0.6973], ["Ga", 0.1359, 0.6045, 0.8867], ["O", 0.9442, 0.4216, 0.7891], ["O", 0.1389, 0.8069, 0.9637], ["O", 0.7913, 0.5289, 0.8267], ["O", 0.6482, 0.488, 0.9077], ["Ga", 0.0156, 0.1946, 0.6584], ["O", 0.5704, 0.4718, 0.7014], ["O", 0.0307, 0.6121, 0.8563], ["O", 0.9149, 0.7322, 0.6873], ["Ga", 0.8084, 0.2769, 0.6654], ["O", 0.2279, 0.4182, 0.8485], ["O", 0.3278, 0.665, 0.7633], ["Hf", 0.8946, 0.9419, 0.8754]]}, "definitions": "The barrier for holes is the channel's valence edge less the insulator's, and that for electrons is the insulator's conduction edge less the channel's. By our own rule, the glass's valence edge passes over one filled level for every 20 anions, which in oxides usually puts it 0.2 to 0.7 eV under the highest, and with nitrogen can put it further. Its conduction edge passes over up to as many empty levels that are spread over fewer than ten atoms.", "run_times": ["r²SCAN and HSE06 on the channel's crystal (4 atoms): 11 s on 16 vCPUs (Intel Xeon).", "melt, quench and vibrations of the glass with PET-MAD, 6 runs (117 atoms): 2,492 to 3,789 s each on 4 vCPUs (AMD EPYC).", "r²SCAN relaxation of the glass in the DFT code, 6 runs (117 atoms): 137 to 521 s each on 16 vCPUs (AMD EPYC, Intel Xeon).", "levels of the glass in the DFT code, once with HSE06 and twice with dielectric-dependent PBE0, 6 runs (117 atoms): 489 to 868 s each on 16 vCPUs (AMD EPYC).", "melt and quench of the insulator on the channel with PET-MAD, 10 runs (294 atoms): 1,114 to 2,622 s each on 16 vCPUs (AMD EPYC).", "r²SCAN relaxation of the stack in the DFT code, 10 runs (384 atoms): 369 to 1,720 s each on 16 vCPUs (AMD EPYC, Intel Xeon)."]}